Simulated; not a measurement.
{"formula": "PdAgZn3", "space_group": "P2_1/m", "property": "orbital make-up of the electronic states", "method": {"name": "r²SCAN, with Löwdin's projections of the states", "program": "our DFT code", "known_error": "In our tests on 61 crystals, our DFT code and VASP agreed within 0.05 eV on a centre and 1 point on a share nine times in ten, but another choice of orbitals often changes a share by 10 to 60% of itself, and typically moves a centre by 0.1 eV, or by 0.3 for an early metal's d and 0.7 for a metal's p."}, "notes": ["Our DFT code projects the states on free atoms' orbitals, made orthogonal by Löwdin's method, and our own script averages over energy, so counts and shares are approximate.", "A shell's centre is the mean energy of the middle 80% of its filled states, over all its element's atoms, and its marks are the means around their 10% and 90% points. Its count includes its share of the bonds, so a formally empty shell has one too.", "In our tests against measurement (in arXiv:1505.05245 and arXiv:2007.11150), r²SCAN put the d states of Zn and Cd 1.6 to 3.2 eV too high.", "Energies are from the Fermi level, and states are counted down to −12 eV, or −17 for Zn 3d. A shell may have gaps between its marks, so its centre is a mean and needn't be a level. Weight in a distant band can pull a mark far out, and the centre too.", "Densities of states are of both spins, and are converged to about 5%, except beside narrow peaks and in dips. Those at the Fermi level are averaged over about 0.1 eV, so beside a steep edge they take in its tail."], "caution": "Some of these results are doubtful; see the notes after them.", "values": {"filled_shells": {"Pd 4d": {"electrons_per_atom": 9.6, "centre_eV": -3.25, "lower_mark_eV": -5.4, "upper_mark_eV": -2.1}, "Ag 4d": {"electrons_per_atom": 9.9, "centre_eV": -5.53, "lower_mark_eV": -7.0, "upper_mark_eV": -4.1}, "Zn 3d": {"electrons_per_atom": 10.0, "centre_eV": -7.75, "lower_mark_eV": -8.3, "upper_mark_eV": -7.0}}, "states_at_the_fermi_level_per_eV_per_atom": 0.25, "mean_states_per_eV_per_atom_in_ranges_from_the_fermi_level": {"−1.5 to 0 eV": 0.3, "−0.3 to 0 eV": 0.26, "0 to 0.3 eV": 0.24, "0 to 1.5 eV": 0.25}, "shares_at_the_fermi_level_percent": {"Pd 4d": 12, "Ag 4d": 3, "Zn 3d": 1, "the rest": 83}, "states_at_the_fermi_level_per_eV_per_atom_of_its_element": {"Pd 4d": 0.16, "Ag 4d": 0.038, "Zn 3d": 0.005}}, "structure": {"cell": {"a": 4.553, "b": 4.46, "c": 7.506, "beta": 107.66}, "sites": [["Pd", "2e", 0.1115, 0.25, 0.2939], ["Ag", "2e", 0.3052, 0.25, 0.7014], ["Zn", "2e", 0.5022, 0.25, 0.1002], ["Zn", "2e", 0.7079, 0.25, 0.5015], ["Zn", "2e", 0.9026, 0.25, 0.9077]], "relaxed_in": "r²SCAN", "starting_structure": "a calculated one from the Alexandria database"}, "ground_state": {"method": "r²SCAN", "program": "our DFT code", "energy_above_hull_meV_per_atom": 45, "magnetic_order": "none"}, "notes_on_the_results": {"notes": ["Within 1.5 eV of the Fermi level the density of states, per eV and atom and averaged over about 0.1 eV, is highest (0.37) at the lower end of that range. Within 1.5 eV of the Fermi level it is lowest (0.20) at the upper end of that range.", "The rest of the states lies in shells that aren't named, such as most elements' outer s, or in no orbital, as between the atoms. At the Fermi level it is so large that the named shells are a poor description. Most metals' empty p shells aren't projected on, so their neighbours' counts and shares take in part of that weight.", "The remaining notes are on the crystal's structure and ground state.", "The crystal's relaxation began in space group P-1 with 10 atoms in the primitive cell, and ended within 0.03 Å of the higher symmetry of space group P2_1/m."]}, "run_times": {"this_property": ["Our DFT code, r²SCAN single point with density of states (10 atoms, 320 k-points, 2,025-point k-mesh for the density of states): 62 s on 16 vCPUs (AMD EPYC)."]}}